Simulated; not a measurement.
{"material": "perovskite BaTiO₃ with 3 Y for Ba and 3 Al for Ti in 8 formula units, with its cations in a quasi-random order, stress-free", "wanted": "its permittivity, soft modes and gap, as a capacitor's dielectric", "series": ["perovskite ATiO₃ with 3 Y for A and 3 Al for Ti in 8 formula units, with its cations in a quasi-random order, stress-free: A changes", "perovskite BaTiO₃ with 3 M for Ba and 3 Al for Ti in 8 formula units, with its cations in a quasi-random order, stress-free: M changes", "perovskite BaTiO₃ with n times 1 Y for Ba and 1 Al for Ti, with its cations in a quasi-random order, stress-free: the share changes"], "method": "Plane-wave PAW DFT in VASP 6.6.1 (a patched build, r10), at 0 K and without spin, in a neutral periodic cell, Ba₅Y₃Ti₅Al₃O₂₄. It has a cutoff of 600 eV, mostly the GW potentials, a correction for Pulay stress, and 8 k-points, moved a quarter of a step off Γ. Its cations' order is the one in that cell whose pair correlations are nearest to a random alloy's. The learned potential PET-MAD searched for distortions from 34 shaken starts, and PBEsol relaxed its lowest 3 minima and went on from the lowest. As the cell repeats, its added Y and Al atoms form endless sheets of sites under 4 Å apart. Each functional relaxed the atoms and the lattice itself, and went on downhill wherever a vibration at Γ was unstable, alone or with a strain, whose stiffness was taken from the learned potential. So only distortions with this cell's period were tried. Force constants are by central differences: along all 117 directions in PBEsol, and along the soft and polar ones (13 in r²SCAN+rVV10 and 14 in the LDA) in the others, with PBEsol's between the rest. Optical permittivities and Born charges are by perturbation theory, which VASP doesn't have for meta-GGAs. So each permittivity that is labelled r²SCAN+rVV10 has that functional's structure and forces, but PBEsol's optical part and Born charges on that structure. For fields of 1 MV/cm, the atoms are relaxed at fixed strain under the field's forces on their zero-field Born charges, with the symmetry that the field leaves. Gaps are on a finer mesh through Γ. A hybrid's is for the r²SCAN+rVV10 structure, as PBEsol's gap there plus the hybrid's change from it on a coarse mesh. The dielectric-dependent hybrid is PBE0 with its share of exact exchange set to 1 over PBEsol's mean optical permittivity there.", "definitions": "Permittivities are relative and at fixed strain, for one domain with classical ions at 0 K, and have no part from moving walls, hopping defects or carriers. a, b and c are the conventional axes of the ideal perovskite structure, as this cell deforms them. Where it shears them, values along a, b and c are along the three perpendicular directions that lie nearest to them. A mean is a third of the trace. A numerical range is for every force constant being 0.1 eV/Å² stiffer or softer, and a permittivity is given as over a value where a direction that carries a dipole is too flat to resolve. The permittivity between two fields is the change in electric displacement over the change in field, each applied to the relaxed cell. An axis's soft mode is the lowest transverse vibration that gives at least a tenth of the ions' permittivity along it, or else the one that gives most. Where several give about a tenth, a slight change in the forces can change which that is. A negative frequency is an imaginary one. A polar distortion is one that allows a polarisation which the ions on their ideal sites wouldn't, and may be only a dopant's off-centring. Shifts are from the nearest ideal sites, less the anions' mean shift. Their polarisation has no part from the electrons, and includes that of the atoms that move around a dopant or vacancy, which isn't ferroelectricity. Space groups hold within 0.012 Å, and coordinations are Hoppe's effective ones. A cell's framework is the bonds of the cations on Ti's sites, up to 1.3 times each one's mean length. The cell counts as its phase while it keeps most of the ideal framework's bonds, gains few others, and keeps roughly its shape, so it may be tilted, distorted, or rebuilt around a dopant.", "known_errors": ["Against measurements, where the first method is judged by marks that were set beforehand. In these checks alone, a cell with any polar distortion counts as having a 1/ε of 0, since none of the measured crystals is ferroelectric.", "1/ε of titanates and KTaO₃ at room temperature, in r²SCAN+rVV10, PBEsol and the LDA: 5 values are off by a mean 46%, 61% and 32%, or with signs −43%, −61% and −12% (mark 20%). That misses. Scored again afterwards, with each polar cell's own permittivity: 5 values are off by a mean 36%, 42% and 32%, or with signs −33%, −41% and −12%.", "1/ε of rutile, titanates and BaZrO₃ under 50 K, in r²SCAN+rVV10, PBEsol and the LDA: 6 values are off by a mean 32%, 49% and 31%, or with signs −27%, −49% and −2.7% (mark 20%). That misses.", "1/ε between undoped oxides or their axes, in r²SCAN+rVV10, PBEsol and the LDA: 20 changes are off by 23%, 24% and 26% of their mean size (mark 50%); the sign is right in 20, 20 and 20 of 20 (mark 80%). That passes. Scored again afterwards, with each polar cell's own permittivity: 20 changes are off by 24%, 26% and 26% of their mean size; the sign is right in 20, 19 and 20 of 20.", "1/ε with doping or alloying, in rutile, perovskites and MgO, where Al in rutile has only a sign, in r²SCAN+rVV10, PBEsol and the LDA: 7 changes are off by 132%, 122% and 136% of their mean size (mark 50%); the sign is right in 8, 5 and 7 of 10 (mark 80%). That misses. Scored again afterwards, with each polar cell's own permittivity: 7 changes are off by 62%, 72% and 63% of their mean size; the sign is right in 8, 6 and 7 of 10.", "Whether a crystal, alloy or strained film is ferroelectric when cold, in r²SCAN+rVV10, PBEsol and the LDA: it's right in 17, 15 and 17 of 19 (mark 80%). That passes.", "SrTiO₃'s permittivity between ±1 MV/cm at room temperature, from a fit that is probably extrapolated, and which of two directions in rutile a field lowers more, in r²SCAN+rVV10, PBEsol and the LDA: 1 value is off by 39%, 54% and 17%, or with signs 39%, 54% and 17% (mark 30%); the sign is right in 1, 1 and 1 of 1 (mark 100%). That misses.", "Undoped oxides' soft modes at room temperature, in r²SCAN+rVV10, PBEsol and the LDA: 11 values are off by a mean 17%, 27% and 15%, or with signs −14%, −27% and −9% (mark 15%). That misses.", "Undoped oxides' lattice constants at room temperature, in r²SCAN+rVV10, PBEsol and the LDA: 12 values are off by a mean 0.2%, 0.3% and 1.2%, or with signs −0.2%, −0.3% and −1.2% (mark 0.5%). That passes.", "Undoped oxides' optical permittivity, which for the first method is PBEsol's on its structure, in r²SCAN+rVV10, PBEsol and the LDA: 7 values are off by a mean 15%, 16% and 15%, or with signs 15%, 16% and 15% (mark 10%). That misses.", "Undoped oxides' gaps, mostly optical ones, in HSE06, the dielectric-dependent hybrid, r²SCAN+rVV10, PBEsol and the LDA: 18 values are off by a mean 8%, 6%, 29%, 42% and 40%, or with signs −2.6%, 3.0%, −29%, −42% and −40% (mark 10%); 11 changes are off by 38%, 20%, 38%, 48% and 43% of their mean size (mark 50%); the sign is right in 10, 11, 10, 9 and 10 of 11 (mark 80%). That passes.", "A ferroelectric cell's permittivity is that of one frozen domain. So a dopant or strain that makes it more polar can lower it here, and yet raise it at room temperature, by bringing the Curie point nearer. No such permittivity has a check against measurements.", "A finer k-mesh moved a soft mode's force constant by up to 0.1 eV/Å² in rutile, anatase and SrTiO₃, which is about 3% of a permittivity of 100, and 30% of one of 1,000. Equivalent axes can differ by as much. Four cases were repeated whole on finer meshes, which moved their gaps by under 1%.", "In the first 63 repeats in Quantum ESPRESSO, with other potentials, PBEsol's 1/ε differed by a median 3%. Soft crystals differed more: KTaO₃'s permittivity was about 330 here and 2,500 there, and BaO's 109 and 75.", "A doped cell is one arrangement, and not an average over them. So the arrangement, and the cell's shape, can decide the sign of a change, and of a trend with the share.", "The learned potential slightly favours polar forms. Of the first 135 cells that were searched again from another seed, two ended lower, by 1 and 4 meV per formula unit. "], "doubts": ["Some of these results are doubtful; see the notes after them."], "static_permittivity_along_a_b_c": {"r²SCAN+rVV10": [96.4, 59.2, 55.2], "PBEsol": [82.1, 51.7, 58.3], "LDA": [88.6, 53.0, 57.0]}, "principal_static_permittivities": {"r²SCAN+rVV10": [45.6, 63.6, 102], "PBEsol": [45.7, 57.2, 89.2], "LDA": [45.7, 56.9, 96.0]}, "optical_permittivity_along_a_b_c": {"PBEsol on the r²SCAN+rVV10 structure": [5.58, 5.52, 5.52], "PBEsol": [5.54, 5.48, 5.49], "LDA": [5.59, 5.54, 5.54]}, "along a (the most polarisable axis in PBEsol)": {"static_permittivity's_numerical_range": {"r²SCAN+rVV10": [86.3, 112], "PBEsol": [74.0, 94.9], "LDA": [79.6, 102]}, "permittivity_between_fields_of_±1_MV_per_cm": {"r²SCAN+rVV10": 147, "PBEsol": 146, "LDA": 112}, "polarisation_gained_in_each_field_uC_per_cm2": {"r²SCAN+rVV10": [18.72, 7.2], "PBEsol": [19.34, 6.26], "LDA": [12.92, 6.65]}, "energy_stored_in_each_field_J_per_cm3": {"r²SCAN+rVV10": [11.19, 3.43], "PBEsol": [12.85, 3.01], "LDA": [7.6, 3.2]}}, "soft_mode_along_a_b_c_per_cm": {"r²SCAN+rVV10": [53, 82, 53], "PBEsol": [54, 194, 54], "LDA": [53, 200, 53]}, "its_share_of_the_ions'_permittivity": {"r²SCAN+rVV10": [0.49, 0.1, 0.15], "PBEsol": [0.44, 0.11, 0.16], "LDA": [0.47, 0.13, 0.17]}, "the_cell's_lowest_and_highest_optical_vibration_per_cm": {"PBEsol": [54, 802]}, "gap_eV": {"r²SCAN+rVV10": 2.54, "PBEsol": 2.25, "LDA": 2.14, "HSE06": 3.68, "dielectric-dependent hybrid": 3.79}, "dielectric-dependent_hybrid's_share_of_exact_exchange": 0.18, "space_group": {"r²SCAN+rVV10": "P1, with a polar distortion", "PBEsol": "P1, with a polar distortion", "LDA": "P1, with a polar distortion"}, "a_b_c_A": {"r²SCAN+rVV10": [3.892, 3.904, 3.877], "PBEsol": [3.885, 3.901, 3.872], "LDA": [3.851, 3.863, 3.838]}, "angles_deg": {"r²SCAN+rVV10": [90.1, 90.1, 90.0], "PBEsol": [90.1, 90.1, 90.0], "LDA": [90.1, 90.1, 90.0]}, "volume_per_formula_unit_A3": {"r²SCAN+rVV10": 58.91, "PBEsol": 58.68, "LDA": 57.11}, "mean_polar_shift_of_Ti_along_a_b_c_A": {"r²SCAN+rVV10": [-0.035, -0.069, 0.053], "PBEsol": [-0.041, -0.077, 0.047], "LDA": [-0.028, -0.063, 0.041]}, "mean_angle_at_the_anions_that_join_octahedra_deg": {"r²SCAN+rVV10": 167.7, "PBEsol": 166.5, "LDA": 166.7}, "what_explains_them_in_r²SCAN+rVV10": {"by_element": {"Ba": {"mean_bond_A": 2.776, "shortest_bond_A": 2.616, "coordination": 11.3, "largest_shift_A": 0.12, "mean_PBEsol_born_charge_along_a_b_c_e": [2.89, 2.85, 2.84]}, "Y": {"mean_bond_A": 2.486, "shortest_bond_A": 2.326, "coordination": 8.5, "largest_shift_A": 0.38, "mean_PBEsol_born_charge_along_a_b_c_e": [4.01, 4.05, 3.88]}, "Ti": {"mean_bond_A": 1.952, "shortest_bond_A": 1.851, "coordination": 5.7, "largest_shift_A": 0.16, "mean_PBEsol_born_charge_along_a_b_c_e": [6.36, 6.23, 5.85]}, "Al": {"mean_bond_A": 1.945, "shortest_bond_A": 1.899, "coordination": 6.0, "largest_shift_A": 0.06, "mean_PBEsol_born_charge_along_a_b_c_e": [3.32, 3.3, 3.94]}, "O": {"largest_shift_A": 0.4, "mean_PBEsol_born_charge_along_a_b_c_e": [-2.84, -2.81, -2.79]}}, "framework's_bonds": {"ideal": 48, "lost": 0, "new": 0}, "valence_edge": {"over_the_mean_potential_at_the_oxygen_cores_eV": 122.12, "elements'_shares": {"O": 0.96}}, "conduction_edge": {"over_the_mean_potential_at_the_oxygen_cores_eV": 124.66, "elements'_shares": {"Ti": 0.91, "O": 0.08}}}, "changes": {"from": "perovskite BaTiO₃, stress-free", "1000 over the mean static permittivity": {"r²SCAN+rVV10": -6.3, "PBEsol": -2.3, "LDA": 3.9, "methods_agree_on_the_sign": "no"}, "the permittivity between fields of ±1 MV/cm along the most polarisable axis": {"r²SCAN+rVV10": 93.6, "PBEsol": 79.6, "LDA": -147.0, "methods_agree_on_the_sign": "no"}, "the gap, in eV": {"r²SCAN+rVV10": -0.21, "PBEsol": -0.07, "LDA": 0.01, "HSE06": -0.19, "dielectric-dependent hybrid": -0.09, "methods_agree_on_the_sign": "too close to tell"}}, "r²SCAN+rVV10_structure": {"cell_A": [[7.784, 0.0, -0.004], [0.0, 7.808, -0.006], [-0.004, -0.006, 7.754]], "fractional_positions": {"Ba": "0.9973 0.9977 0.9842; 0.9994 0.0014 0.5045; 0.9964 0.5002 0.9963; 0.4997 0.0020 0.9984; 0.5027 0.4989 0.9959", "Y": "0.9697 0.4937 0.5167; 0.5037 0.9989 0.5458; 0.4998 0.4576 0.5120", "Ti": "0.2485 0.2424 0.2515; 0.2505 0.7422 0.2640; 0.2542 0.7448 0.7457; 0.7461 0.2435 0.2508; 0.7385 0.7492 0.2594", "Al": "0.2498 0.2511 0.7440; 0.7481 0.2487 0.7475; 0.7457 0.7487 0.7453", "O": "0.2426 0.2651 0.9967; 0.0033 0.2875 0.2853; 0.2315 0.0053 0.2357; 0.2880 0.2284 0.4997; 0.0001 0.2698 0.7210; 0.2586 0.0037 0.7498; 0.2433 0.7371 0.9945; 0.0057 0.7179 0.2843; 0.2835 0.5046 0.2880; 0.2840 0.7876 0.4968; 0.9979 0.7306 0.7194; 0.2572 0.4983 0.7027; 0.7588 0.2597 0.9977; 0.5035 0.2444 0.2489; 0.7691 0.0046 0.2442; 0.7239 0.2402 0.5022; 0.5005 0.2532 0.7418; 0.7376 0.0016 0.7446; 0.7582 0.7415 0.9963; 0.5023 0.7715 0.2429; 0.7306 0.5027 0.2894; 0.7265 0.7715 0.5013; 0.5017 0.7517 0.7450; 0.7416 0.5007 0.7101"}}, "notes_on_the_results": {"doubts": ["In r²SCAN+rVV10, PBEsol and the LDA a field of 1 MV/cm polarises it over 50% more than its static permittivity would, so it's probably driven into or near another form, and may not come back.", "In r²SCAN+rVV10, PBEsol and the LDA the cell is polar, so its permittivity may be a frozen ferroelectric's, and far from that at room temperature."]}, "run_times": ["a search with the learned potential PET-MAD, 3 runs (20 to 40 atoms): 81 to 175 s each on 16 vCPUs (AMD EPYC, Intel Xeon).", "PBEsol relaxation in VASP, 4 runs (40 atoms): 353 to 933 s each on 32 vCPUs (AMD EPYC, Intel Xeon).", "PBEsol forces on displaced atoms in VASP, 13 runs (40 atoms): 1,217 to 2,255 s each on 32 vCPUs (AMD EPYC, Intel Xeon).", "r²SCAN+rVV10 relaxation in VASP, 2 runs (40 atoms): 813 to 2,224 s each on 32 vCPUs (AMD EPYC).", "PBEsol permittivity and Born charges by perturbation theory in VASP, 2 runs (40 atoms): 1,726 to 2,339 s each on 32 vCPUs (AMD EPYC).", "r²SCAN+rVV10 forces on displaced atoms in VASP, 6 runs (40 atoms): 737 to 1,759 s each on 32 vCPUs (AMD EPYC, Intel Xeon).", "r²SCAN+rVV10 relaxation under constant forces in VASP, 5 runs (40 atoms): 929 to 2,165 s each on 32 vCPUs (AMD EPYC, Intel Xeon).", "r²SCAN+rVV10 levels on a fine mesh in VASP (40 atoms): 715 s on 32 vCPUs (AMD EPYC).", "PBEsol relaxation under constant forces in VASP, 2 runs (40 atoms): 573 to 826 s each on 32 vCPUs (AMD EPYC).", "PBEsol levels on a fine mesh in VASP, 2 runs (40 atoms): 484 to 637 s each on 32 vCPUs (AMD EPYC).", "LDA relaxation in VASP (40 atoms): 416 s on 32 vCPUs (AMD EPYC).", "LDA forces on displaced atoms in VASP, 4 runs (40 atoms): 293 to 1,190 s each on 32 vCPUs (AMD EPYC).", "LDA permittivity and Born charges by perturbation theory in VASP (40 atoms): 1,454 s on 32 vCPUs (Intel Xeon).", "LDA relaxation under constant forces in VASP, 2 runs (40 atoms): 412 to 568 s each on 32 vCPUs (AMD EPYC, Intel Xeon).", "LDA levels on a fine mesh in VASP (40 atoms): 662 s on 32 vCPUs (AMD EPYC).", "HSE06 single point in VASP, 3 runs (20 to 40 atoms): 238 to 917 s each on 32 vCPUs (AMD EPYC, Intel Xeon).", "dielectric-dependent hybrid single point in VASP (40 atoms): 971 s on 32 vCPUs (Intel Xeon).", "PBEsol relaxation in VASP, 6 runs (20 atoms): 72 to 265 s each on 16 vCPUs (AMD EPYC, Intel Xeon).", "PBEsol forces on displaced atoms in VASP, 4 runs (20 atoms): 243 to 845 s each on 16 vCPUs (AMD EPYC, Intel Xeon).", "r²SCAN+rVV10 relaxation in VASP, 2 runs (20 atoms): 420 to 628 s each on 16 vCPUs (AMD EPYC).", "PBEsol permittivity and Born charges by perturbation theory in VASP, 2 runs (20 atoms): 324 to 1,120 s each on 16 vCPUs (AMD EPYC, Intel Xeon).", "r²SCAN+rVV10 forces on displaced atoms in VASP, 4 runs (20 atoms): 353 to 859 s each on 16 vCPUs (AMD EPYC, Intel Xeon).", "LDA relaxation in VASP, 2 runs (20 atoms): 111 to 174 s each on 16 vCPUs (AMD EPYC, Intel Xeon).", "LDA forces on displaced atoms in VASP, 2 runs (20 atoms): 150 to 547 s each on 16 vCPUs (AMD EPYC, Intel Xeon).", "PBEsol levels on a fine mesh in VASP, 2 runs (20 atoms): 95 to 291 s each on 16 vCPUs (AMD EPYC)."]}